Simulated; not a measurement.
{"material": "amorphous Si₄₉B₃₆Ti₁₅ oxide", "family": "silicate glasses and oxynitrides", "design": {"base": "Si", "second": "B", "second_percent": 36, "third": "Ti", "third_percent": 15, "fourth": null, "fourth_percent": 0, "nitrogen": 0}, "nominal_atomic_percent": {"B": 12.77, "O": 64.54, "Si": 17.38, "Ti": 5.32}, "method": "One cell of this glass, which learned potentials quenched from the melt and DFT then relaxed. One cell's values scatter about the glass's. Springs kept the hot anions from pairing. So fast a quench leaves more disorder than a real glass has, and the composition may really crystallise or unmix. VASP then calculated the cells in r²SCAN+rVV10 at one k-point, without spin. A cell counts as relaxed if no force is over 0.15 eV/Å. A learned potential proposes how the ions follow a strain or a field, and directions in which it slides are pinned. That can leave one cell's modulus a fifth too high. The moduli are Voigt's averages, an upper bound. Neighbours are counted within 1.32 times the cation's usual distance to its three nearest anions, and their means are over the cations. The mean bond length averages each kind of bond's median. The formation energy is from the elements' crystals and molecules, whose runs had their own cutoff and k-meshes, with no correction. The electrons' responses are plain r²SCAN's. The spectrum is of independent electrons on a finer mesh, with the empty bands raised by HSE06's shift. Tauc's line is fitted where α is 30,000 to 200,000 per cm, and no gap is given where it ends well below the cells' lowest transitions. The index is at 633 nm, from ε∞ in a finite field, with that spectrum's dispersion.", "check_against_measurements": {"summary": "Against measurements on dense films and bulk glasses of oxides and oxynitrides, this method's mean error, and its root-mean-square error in a change, were: density 1% low and 5% (45 cases); Young's modulus 18% low and 21% (29 cases); index 1% high and 3% (34 cases); dielectric constant κ 3% low and 37% (76 cases); Tauc gap 13% low and 23% (31 cases, and 1 with no value). Over amorphous materials of all sorts, they were 1% high and 2% for 50 bond lengths, and 1% high and 13% for 53 coordination numbers. No formation energy or thermal conductivity was compared.", "properties": {"density": {"bar": "met", "least_change_taken_as_resolved": "12%"}, "Young's modulus": {"bar": "missed, with an error in a change of 21% (23% among films), against a bar of 11% and 64% for predicting no change", "least_change_taken_as_resolved": "26%"}, "refractive index": {"bar": "missed, with an error in a change of 4.1% among films, against a bar of 3.5% and 19% for predicting no change", "least_change_taken_as_resolved": "7%"}, "dielectric constant κ": {"bar": "missed, with an error in a change of 37% (45% among films), against a bar of 15% and 90% for predicting no change", "least_change_taken_as_resolved": "57%"}, "Tauc gap": {"bar": "missed, with an error in a change of 23%, against a bar of 9% and 39% for predicting no change", "least_change_taken_as_resolved": "26%"}, "mean bond length": {"bar": "missed, with an error in a change of 2.7% among films, against a bar of 2% and 22% for predicting no change", "least_change_taken_as_resolved": "4%"}, "mean coordination number": {"bar": "missed, with an error in a change of 13% (15% among films), against a bar of 10% and 69% for predicting no change", "least_change_taken_as_resolved": "17%"}}}, "atoms_in_the_cell": {"B": 14, "O": 65, "Si": 17, "Ti": 5}, "density_g_per_cm3": 2.247, "youngs_modulus_gpa": 40.913, "mean_coordination": 3.722, "mean_bond_length_angstrom": 1.579, "formation_energy_ev_per_atom": -2.8, "static_dielectric_constant": 4.715, "refractive_index": 1.566, "tauc_gap_ev": 4.485, "bulk_modulus_gpa": 25.798, "shear_modulus_gpa": 16.555, "electronic_dielectric_constant": 2.404, "hse06_gap_between_levels_at_gamma_ev": 3.889, "failures": [], "structure_from_the_learned_potential": {"cubic_cell_side_angstrom": 11.186, "positions_angstrom": {"B": [[7.741, 10.413, 9.655], [1.56, 5.131, 5.908], [8.575, 4.771, 8.034], [7.516, 4.222, 3.529], [0.922, 6.088, 10.282], [8.985, 6.707, 6.554], [10.013, 6.0, 0.378], [0.733, 8.494, 3.789], [7.318, 8.745, 8.16], [0.338, 3.904, 1.803], [1.822, 1.634, 8.128], [4.821, 4.492, 0.255], [0.104, 5.116, 3.975], [3.148, 1.182, 10.392]], "O": [[1.213, 7.914, 7.612], [6.77, 9.847, 2.056], [5.781, 8.461, 4.769], [6.74, 1.802, 6.564], [2.769, 1.571, 0.461], [8.143, 3.543, 2.574], [1.806, 0.6, 5.054], [9.271, 9.375, 1.216], [3.12, 2.182, 3.01], [2.29, 2.697, 7.386], [1.632, 3.696, 1.491], [10.125, 7.391, 6.336], [10.515, 0.152, 4.24], [2.266, 1.377, 9.383], [4.015, 4.321, 8.561], [8.23, 10.095, 4.277], [10.304, 7.095, 1.092], [10.648, 8.358, 3.345], [7.618, 10.921, 10.976], [10.49, 3.163, 1.307], [4.297, 3.616, 1.158], [8.794, 6.082, 7.781], [6.289, 7.982, 7.651], [4.628, 0.982, 7.718], [3.635, 8.593, 6.804], [8.94, 5.221, 0.702], [10.664, 2.484, 5.657], [10.178, 4.835, 4.742], [3.416, 8.448, 0.807], [8.189, 2.824, 0.002], [2.67, 9.208, 9.374], [10.709, 9.895, 6.906], [9.084, 10.747, 9.102], [0.551, 4.76, 6.786], [3.287, 10.548, 2.697], [1.809, 8.459, 2.968], [4.044, 5.483, 10.904], [8.273, 1.537, 4.363], [0.035, 4.968, 2.64], [9.173, 3.844, 7.11], [10.859, 5.6, 10.564], [4.388, 0.622, 10.241], [1.757, 5.218, 9.644], [0.968, 8.611, 5.134], [8.708, 0.471, 2.137], [3.522, 6.883, 8.66], [7.537, 3.949, 4.954], [6.785, 5.392, 3.443], [5.541, 5.902, 5.873], [2.835, 5.058, 6.323], [6.118, 4.4, 11.043], [4.732, 0.765, 5.032], [8.235, 7.643, 2.874], [1.332, 7.348, 10.614], [0.821, 0.912, 7.573], [1.288, 5.45, 4.598], [4.574, 3.133, 6.203], [6.187, 2.325, 9.446], [7.841, 4.306, 9.035], [8.173, 9.263, 7.174], [6.669, 11.025, 8.83], [1.505, 9.805, 0.636], [7.499, 8.961, 9.469], [8.069, 6.527, 5.564], [9.237, 0.64, 6.704]], "Si": [[8.941, 3.664, 1.155], [8.065, 10.462, 1.219], [9.248, 10.425, 7.561], [5.513, 0.881, 9.096], [3.447, 3.784, 7.145], [2.55, 9.379, 1.87], [0.151, 8.43, 6.507], [3.347, 5.499, 9.455], [7.071, 3.424, 10.178], [5.146, 1.616, 6.332], [9.001, 0.233, 3.709], [2.226, 8.681, 10.848], [2.752, 8.2, 8.092], [9.607, 8.1, 2.126], [2.955, 2.767, 1.509], [10.493, 4.008, 6.112], [6.874, 5.529, 5.092]], "Ti": [[7.107, 8.907, 3.545], [5.193, 7.728, 6.288], [0.172, 0.696, 5.842], [8.36, 2.123, 5.995], [3.245, 0.664, 3.963]]}}, "structure_relaxed_by_dft": {"cubic_cell_side_angstrom": 11.214, "positions_angstrom": {"B": [[7.767, 10.455, 9.683], [1.559, 5.174, 5.919], [8.62, 4.726, 8.059], [7.524, 4.233, 3.551], [0.917, 6.102, 10.327], [9.025, 6.695, 6.593], [10.016, 5.996, 0.396], [0.719, 8.522, 3.8], [7.344, 8.786, 8.169], [0.316, 3.89, 1.822], [1.842, 1.637, 8.132], [4.826, 4.525, 0.229], [0.092, 5.136, 3.988], [3.157, 1.188, 10.407]], "O": [[1.224, 7.943, 7.613], [6.797, 9.897, 2.088], [5.799, 8.484, 4.798], [6.758, 1.778, 6.556], [2.803, 1.581, 0.456], [8.13, 3.545, 2.59], [1.839, 0.614, 5.038], [9.286, 9.401, 1.24], [3.148, 2.207, 3.008], [2.291, 2.697, 7.364], [1.605, 3.666, 1.499], [10.15, 7.409, 6.388], [10.564, 0.132, 4.259], [2.291, 1.431, 9.394], [3.998, 4.322, 8.566], [8.252, 10.155, 4.31], [10.273, 7.101, 1.106], [10.668, 8.354, 3.35], [7.649, 10.946, 11.013], [10.481, 3.154, 1.343], [4.273, 3.66, 1.13], [8.848, 6.037, 7.805], [6.335, 7.996, 7.657], [4.643, 0.973, 7.722], [3.664, 8.642, 6.827], [8.95, 5.199, 0.703], [10.793, 2.476, 5.68], [10.204, 4.805, 4.762], [3.395, 8.467, 0.812], [8.169, 2.808, 0.019], [2.676, 9.212, 9.397], [10.734, 9.924, 6.931], [9.118, 10.789, 9.125], [0.555, 4.797, 6.807], [3.29, 10.596, 2.671], [1.797, 8.523, 2.979], [4.065, 5.523, 10.888], [8.371, 1.584, 4.382], [0.031, 4.969, 2.653], [9.231, 3.807, 7.125], [10.891, 5.598, 10.628], [4.377, 0.583, 10.242], [1.756, 5.239, 9.675], [0.94, 8.65, 5.147], [8.744, 0.474, 2.157], [3.507, 6.882, 8.634], [7.535, 3.956, 4.987], [6.814, 5.42, 3.469], [5.561, 5.921, 5.909], [2.841, 5.067, 6.313], [6.125, 4.41, 11.053], [4.753, 0.764, 5.025], [8.242, 7.688, 2.915], [1.317, 7.368, 10.651], [0.866, 0.871, 7.578], [1.263, 5.52, 4.616], [4.591, 3.133, 6.214], [6.15, 2.337, 9.476], [7.874, 4.242, 9.042], [8.186, 9.336, 7.182], [6.696, 11.079, 8.862], [1.492, 9.84, 0.622], [7.524, 9.001, 9.483], [8.1, 6.526, 5.606], [9.288, 0.671, 6.729]], "Si": [[8.931, 3.646, 1.171], [8.089, 10.499, 1.235], [9.285, 10.476, 7.579], [5.512, 0.878, 9.117], [3.448, 3.791, 7.139], [2.535, 9.42, 1.863], [0.14, 8.457, 6.528], [3.345, 5.511, 9.456], [7.069, 3.415, 10.203], [5.156, 1.612, 6.335], [9.047, 0.247, 3.732], [2.213, 8.702, 10.871], [2.762, 8.224, 8.096], [9.611, 8.119, 2.146], [2.959, 2.784, 1.501], [10.557, 3.989, 6.132], [6.895, 5.548, 5.12]], "Ti": [[7.127, 8.958, 3.583], [5.213, 7.746, 6.311], [0.213, 0.686, 5.847], [8.38, 2.131, 6.03], [3.269, 0.68, 3.944]]}}, "run_times": ["melt and quench on the learned potential PET-MAD-S 1.6 (with VASP's single points, to correct its pressure), 6 runs (96 to 101 atoms): 5,285 to 8,121 s each on 4 vCPUs (AMD EPYC).", "r²SCAN+rVV10 relaxation in VASP, 6 runs (96 to 101 atoms): 297 to 1,071 s each on 16 vCPUs (AMD EPYC, Intel Xeon).", "r²SCAN response to a field in VASP, 4 runs (96 to 101 atoms): 1,435 to 1,966 s each on 16 vCPUs (AMD EPYC).", "r²SCAN response to a field in VASP (again, by damped steps, as the Born charges had missed their sum rule), 3 runs (96 to 99 atoms): 1,664 to 2,841 s each on 16 vCPUs (AMD EPYC, Intel Xeon).", "r²SCAN+rVV10 force constants in VASP, 4 runs (96 to 101 atoms): 453 to 1,865 s each on 16 vCPUs (AMD EPYC, Intel Xeon).", "r²SCAN+rVV10 elastic constants in VASP, 6 runs (96 to 101 atoms): 713 to 1,434 s each on 16 vCPUs (AMD EPYC, Intel Xeon).", "HSE06 levels in VASP, 4 runs (96 to 101 atoms): 152 to 199 s each on 16 vCPUs (AMD EPYC, Intel Xeon).", "r²SCAN optical spectrum in VASP, 4 runs (96 to 101 atoms): 482 to 641 s each on 16 vCPUs (AMD EPYC)."]}